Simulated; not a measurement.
{"formula": "Sn3AsP2", "space_group": "I4/mmm", "property": "relaxed structure and formation energy", "method": {"name": "r²SCAN", "program": "dft", "known_error": "On compounds other than oxides and halides in our tests, it missed measured formation enthalpies by 0.06 eV per atom and volumes by 1.6% on average. Its competing phases and elements may have used any of our builds. Put on one zero, their energies agreed within 0.13 meV per atom in nine of ten, but about one magnetic run in fifty ended in another state."}, "notes": ["A learned potential took the relaxation's first steps, and DFT finished it. No distortion of lower symmetry was looked for, except any that an order of spins or orbitals brings, so the crystal may be unstable against one.", "The values with spin–orbit coupling rest on a further run, with no atom moved. All the others leave it out.", "The hull is built from a list of measured and predicted phases of these elements, in the same method. Most of those were relaxed by a learned potential and then loosely by DFT, which in a few left the potential's cell as it was.", "The states at the Fermi level are averaged over about 0.1 eV.", "A label such as Sn1 counts that element's sites, in the structure's order.", "Our list of phases has no other structure of this formula, so none was compared.", "r²SCAN puts grey tin, the reference for Sn, about 0.1 eV per atom too far below white tin, the metal (against the real difference in Mehl et al., arXiv:2010.07168). So a metal's formation energy can be about 0.1 eV too high for each Sn atom, as our fit to measured intermetallics also finds, with a wide scatter. That changes its energy above the hull only where elemental Sn is a competing phase."], "values": {"formation_energy_eV_per_atom": -0.007, "energy_above_hull_meV_per_atom": 55, "cohesive_energy_eV_per_atom": 3.24, "band_gap_eV": 0.0, "states_at_fermi_level_per_eV_per_atom": 0.31, "unenhanced_sommerfeld_coefficient_mJ_per_K2_per_mol_of_atoms": 0.74, "density_g_per_cm3": 6.15, "volume_Å3_per_atom": 22.2, "magnetic_order": "none", "formation_energy_with_spin_orbit_eV_per_atom": 0.0, "band_gap_with_spin_orbit_eV": 0.0, "states_at_fermi_level_with_spin_orbit_per_eV_per_atom": 0.32, "dimensions_of_bonding": 3, "is_polar": false, "nearest_neighbours_Å": {"Sn–P": 2.75, "Sn–As": 2.81}, "neighbours": {"Sn1": "4 As at 2.81 Å and 2 P at 2.82 Å [SnAs₄P₂ octahedron]", "Sn2": "5 P (1 at 2.75 and 4 at 2.81 Å) and 1 As at 2.88 Å [SnP₅As octahedron]", "As": "6 Sn (4 at 2.81 and 2 at 2.88 Å)", "P": "6 Sn (1 at 2.75, 4 at 2.81 and 1 at 2.82 Å)"}, "shortest_distances_of_other_pairs_Å": {"Sn–Sn": 3.89}, "lowest_mixture_of_other_formulas": [{"formula": "SnP", "space_group": "P-3", "share_of_atoms": 0.667, "formation_energy_eV_per_atom": -0.053, "structure_is_from": "our own calculations"}, {"formula": "SnAs", "space_group": "C2/m", "share_of_atoms": 0.333, "formation_energy_eV_per_atom": -0.077, "structure_is_by_analogy": true}], "energy_above_that_mixture_meV_per_atom": 55}, "structure": {"cell": {"a": 3.97, "c": 16.899}, "sites": [["Sn", "2a", 0, 0, 0], ["Sn", "4e", 0, 0, 0.3296], ["As", "2b", 0, 0, 0.5], ["P", "4e", 0, 0, 0.167]], "relaxed_in": "r²SCAN", "before_relaxation": {"source": "a calculated one from the Alexandria database", "space_group": "I4/mmm", "cell": {"a": 3.999, "c": 16.98}, "sites": [["Sn", "2a", 0, 0, 0], ["Sn", "4e", 0, 0, 0.3296], ["As", "2b", 0, 0, 0.5], ["P", "4e", 0, 0, 0.1667]]}}, "notes_on_the_results": {"notes": ["Through its 4 As and 2 P, Sn1 shares edges with 12 Sn, and corners with 6 Sn (Sn–P/As–Sn 180°). Through its 1 As and 5 P, Sn2 shares edges with 12 Sn, and corners with 6 Sn (Sn–P/As–Sn 178 to 180°).", "The formation energy is relative to grey Sn, black As (not its usual form) and black P (measured enthalpies usually start from red P or else from white P, which lies higher).", "No moments survive from a start with parallel spins."]}, "run_times": {"relaxation_and_ground_state": ["The learned potential PET-MAD, first guess at the structure, which DFT may not use (6 atoms): 13 s on 4 vCPUs (AMD EPYC).", "r²SCAN single point, 4 runs (6 atoms): from 5 s (243 k-points, spin-polarised, light settings) to 8 s (675 k-points) on 4 vCPUs (AMD EPYC), summing to 24 s.", "r²SCAN relaxation (6 atoms, 400 k-points, 4 steps): 11 s on 4 vCPUs (AMD EPYC).", "r²SCAN relaxation (6 atoms, 675 k-points, 4 steps): 8 s on 16 vCPUs (AMD EPYC).", "r²SCAN single point with band energies (6 atoms, 400 k-points, bands at 157 k-points): 10 s on 4 vCPUs (AMD EPYC).", "r²SCAN single point with density of states (6 atoms, 144 k-points, 1,152-point k-mesh for the density of states): 7 s on 4 vCPUs (AMD EPYC).", "r²SCAN+SOC single point with density of states (6 atoms, 144 k-points, 1,152-point k-mesh for the density of states): 11 s on 16 vCPUs (AMD EPYC).", "Together these used 9.4 vCPU-minutes."]}}